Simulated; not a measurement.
{"property": "core-level binding energies and their shifts (XPS)", "surface": "bare Pt(111)", "species": "RuO4 (ruthenium tetroxide), adsorbed whole. 3 of its O are each bonded to 1 Pt of the surface.", "structure_from": "r²SCAN+rVV10 in our DFT code relaxed it, after a search with a learned potential. It's the lowest structure found in which the adsorbate stays whole, and its reactions, which may lead lower, weren't searched for. In that functional it lies at -2.34 eV from the clean slab and the free adsorbate.", "series": ["Core levels after adsorption of RuO4 on the close-packed faces of bare metals, changing the metal"], "slab": "The slab was cut from the bulk crystal, with 4 atomic layers. The lowest 2 are held at the bulk's places. Here its cell has 64 Pt, Ru and 4 O in all, on 1.07 nm², which makes 0.94 of the added species per nm².", "definition": "A binding energy is the energy that takes one electron out of that atom's core shell, with the other electrons relaxed and the nuclei held, as in the main line of an X-ray photoelectron spectrum (XPS). It counts from the Fermi level. For a shift from a gas, the clean face's work function is added. A shift is this line less the other, so that a positive one is a higher binding energy. Its initial-state part is the change in the depth of the shell's Kohn–Sham level without a hole, and its final-state part is the rest, which is negative where the hole is better screened. Satellites, multiplets and vibrations are left out.", "method": "Plane-wave PAW DFT in VASP 6.6.1, in r²SCAN, RPBE and PBEsol, all on that one structure, with a cutoff of 450 eV, real-space projectors, Gaussian smearing of 0.15 eV, a Γ-centred 3×3 mesh, and the Coulomb kernel cut off across the vacuum. The PAW files are Pt, Ru and O. Each energy is the difference of two self-consistent total energies, with and without the hole (ΔSCF). The hole is spherical and has no spin, and the rest of the core is frozen. The runs have no spin. The electron goes to the Fermi level. Our own classical correction, for a charge and its mirror image with the calculated dipole, takes out the repulsion of the hole's periodic images. Charges are Bader's, from critic2, and count the hole's own. They're only a rough guide to a shift, since a hole makes its atom's basin swell, and the border between two atoms of one element moves easily. So a species' gain of Bader electrons overstates what the hole draws from the slab, most of all where its atom is bonded to the surface. A bond here is a distance within about 0.4 Å of the sum of two covalent radii.", "scale": "The calculation gives only differences, so each functional is made to match one measured line of each element, which no shift depends on: Ru 3d5/2 at 280 eV from the Fermi level in ruthenium (as given by the X-Ray Data Booklet); O 1s at 539.9 eV in H2O gas (as given by Ozaki et al., 2016); Pt 4f7/2 at 71.07 eV from the Fermi level in platinum (as given by NIST Technical Note 1289).", "known_errors": "Our lab check was on faces of metals, clean and with atoms or small molecules. r²SCAN missed 19 measured shifts of the substrate's own top atoms by 0.07 eV on average, or 20% of their mean size (RPBE by 0.06 eV and PBEsol by 0.06 eV), and by 0.1 at most, and had the right sign in 15 of the 15 of 0.2 eV or more. It missed 34 binding energies by 0.20 eV on average, or 0.05% (RPBE by 0.26 eV and PBEsol by 0.27 eV), and by 0.7 at most. In a change of those from one species or surface to another it missed by 0.29 eV, or 23% of the changes' mean size. That met our own marks. It had no case like this one, with such a species on this sort of substrate, so these values' errors may be larger. A transition metal's own line in a compound is less sure: r²SCAN missed 6 measured shifts of Ti, Cr, Fe and Co between gases by 0.45 eV on average, or 18% (HSE06 by 0.30 eV). The scale of Ru is set in a metallic crystal, and carries over to other materials less well. On such scales r²SCAN's binding energies of gases were off from measurements by -0.1 to +0.1 eV for Sn, -1.2 to -0.3 eV for Ti, -1.1 to -0.3 eV for Cr, +0.3 to +0.4 eV for Fe and +0.2 to +0.9 eV for Co (at most 0.3%), and no other element was tested. A distance between such a line and another element's has that error too, and shifts between like compounds should be surer. On the molecules by which we chose the PAW files, r²SCAN's shifts differed on average from those of all-electron PySCF, whose whole core relaxes, by 0.34 eV for Ru (5%; 3 molecules; 0.07 eV in the final-state part alone), 0.03 eV for O (2%; 8 molecules; 0.05 eV in the final-state part alone) and 0.03 eV for Pt (2%; 3 molecules; 0.05 eV in the final-state part alone). In tests on Al, Cu or Ru, a line moved by 0.02 eV on average and 0.07 at most with the holes twice as far apart, at the same coverage (6 holes, in PBEsol); by 0.01 eV on average and 0.02 at most with a finer k-mesh (6 holes, in PBEsol); by 0.04 eV on average and 0.14 at most with a cutoff of 600 eV and exact projectors (6 holes, in r²SCAN). At the top of a tall species the holes' distance moved one by 0.11 eV. No thicker slab of a metal was tested. No shift of a surface species from a free molecule was checked against measurements, and such a one also has the error of the face's vacuum level. The lines are for this coverage, and include the field of the species in the other cells. In three PBEsol tests outside metals, a quarter of the coverage moved a line by 0.14 to 0.37 eV, or 14 to 27% of the species' change to the vacuum level. A line also depends on its structure: bonds 0.02 Å shorter moved one molecule's Hf 4f by 0.22 eV.", "substrate": {"about": "Its own lines are of a hole in a supercell of 64 atoms of the bulk crystal, at the slab's calculated lattice. The scales' crystals have lattices of their own, so even a pure metal's line can differ a little from the one that sets its scale.", "binding_energy_eV": {"Pt 4f7/2": {"r²SCAN": 71.06, "RPBE": 71.06, "PBEsol": 71.06}}, "clean_face's_work_function_eV": {"r²SCAN": 5.79, "RPBE": 5.53, "PBEsol": 5.84}, "work_function_with_the_species_in_r²SCAN_eV": 6.1}, "lines": [{"line": "Ru 3d5/2", "atom": "Ru1", "which_is": "Ru in RuO4, bonded to 4 O", "atoms_like_it_with_itself": 1, "bond_lengths_ang": {"O": [1.68, 1.79, 1.79, 1.79]}, "height_over_the_clean_face's_outermost_heavy_atom_ang": 2.7, "binding_energy_eV": {"r²SCAN": 282.82, "RPBE": 282.64, "PBEsol": 282.61}, "shifts": [{"from": "free RuO4's Ru bonded to 4 O", "eV": {"r²SCAN": -7.04, "RPBE": -6.71, "PBEsol": -6.4}, "initial-state_part_in_r²SCAN_eV": -2.55, "final-state_part_in_r²SCAN_eV": -4.49}], "in_r²SCAN": {"bader_charge_without_and_with_the_hole_e": [1.92, 1.43], "species'_gain_of_bader_electrons_with_the_hole": 1.14, "correction_for_the_hole's_images_already_included_eV": 0.0}}, {"line": "O 1s", "atom": "O2", "which_is": "O in RuO4, bonded to Ru, and to Pt of the surface", "atoms_like_it_with_itself": 3, "bond_lengths_ang": {"Ru": [1.79], "surface Pt": [2.02]}, "height_over_the_clean_face's_outermost_heavy_atom_ang": 2.1, "binding_energy_eV": {"r²SCAN": 529.66, "RPBE": 529.79, "PBEsol": 530.0}, "shifts": [{"from": "free RuO4's O bonded to Ru", "eV": {"r²SCAN": -3.87, "RPBE": -3.83, "PBEsol": -3.58}, "initial-state_part_in_r²SCAN_eV": -0.35, "final-state_part_in_r²SCAN_eV": -3.52}], "in_r²SCAN": {"bader_charge_without_and_with_the_hole_e": [-0.7, -0.56], "species'_gain_of_bader_electrons_with_the_hole": 0.88, "correction_for_the_hole's_images_already_included_eV": 0.0}}, {"line": "O 1s", "atom": "O3", "which_is": "O in RuO4, bonded to Ru", "atoms_like_it_with_itself": 1, "bond_lengths_ang": {"Ru": [1.68]}, "height_over_the_clean_face's_outermost_heavy_atom_ang": 4.4, "doubt": "The hole draws much of an electron from the slab, although it lies over 4 Å above the surface. That state may be weak in a spectrum, whose main line would then lie higher.", "binding_energy_eV": {"r²SCAN": 529.03, "RPBE": 529.2, "PBEsol": 529.38}, "shifts": [{"from": "free RuO4's O bonded to Ru", "eV": {"r²SCAN": -4.5, "RPBE": -4.41, "PBEsol": -4.19}, "initial-state_part_in_r²SCAN_eV": -0.76, "final-state_part_in_r²SCAN_eV": -3.74}], "in_r²SCAN": {"bader_charge_without_and_with_the_hole_e": [-0.58, -0.49], "species'_gain_of_bader_electrons_with_the_hole": 0.96, "correction_for_the_hole's_images_already_included_eV": 0.0}}, {"line": "Pt 4f7/2", "atom": "Pt4", "which_is": "surface Pt bonded to 9 Pt, and to O of the species", "atoms_like_it_with_itself": 3, "bond_lengths_ang": {"Pt": "2.76 to 2.87", "species O": [2.02]}, "height_over_the_clean_face's_outermost_heavy_atom_ang": 0.1, "binding_energy_eV": {"r²SCAN": 71.36, "RPBE": 71.31, "PBEsol": 71.31}, "shifts": [{"from": "the substrate's own line", "eV": {"r²SCAN": 0.3, "RPBE": 0.25, "PBEsol": 0.25}, "initial-state_part_in_r²SCAN_eV": 0.2, "final-state_part_in_r²SCAN_eV": 0.1}], "in_r²SCAN": {"bader_charge_without_and_with_the_hole_e": [0.19, 0.2], "correction_for_the_hole's_images_already_included_eV": 0.0}}], "agreement_of_the_functionals": {"shifts_whose_sign_they_agree_on": 4, "shifts_whose_sign_they_disagree_on": 0, "their_mean_span": "0.33 eV, or 8% of the shifts' mean size"}, "clean_face's_top_atoms'_binding_energies_in_r²SCAN_eV": ["Pt bonded to 9 Pt, 0.0 Å deep: 70.72", "Pt bonded to 12 Pt, 2.3 Å deep: 71.01"], "structure": {"about": "In Å, with z along the outward normal. The atoms with lines are numbered, and the rest of the species and the slab's nearest atoms follow.", "cell_ang": [[11.102, 0.0, 0.0], [-5.551, 9.615, 0.0], [0.0, 0.0, 22.0]], "atoms": ["Ru1 0.00 0.00 0.00", "O2 -1.44 0.83 -0.65", "O3 0.00 0.00 1.68", "Pt4 -1.44 0.83 -2.67", "O 0.00 -1.67 -0.65", "O 1.44 0.83 -0.65", "Pt 0.00 -1.66 -2.67", "Pt 1.44 0.83 -2.67", "Pt -4.20 0.80 -2.76", "Pt -2.79 3.23 -2.76", "Pt -2.76 1.59 -5.01", "Pt -1.38 -0.80 -4.97", "Pt 0.00 1.59 -4.98", "Pt -2.83 -1.63 -2.77", "Pt 0.00 3.27 -2.77", "Pt -6.91 0.80 -2.76", "Pt 2.79 3.23 -2.76", "Pt 4.15 5.58 -2.76", "Pt -4.15 5.58 -2.76", "Pt -2.72 7.98 -2.77"]}, "run_times": ["the ground state of a slab in VASP, in PBEsol and then RPBE and then r²SCAN (69 atoms): 2,932 s on 16 vCPUs (AMD EPYC).", "a core hole of a slab in VASP, in PBEsol and then RPBE and then r²SCAN, 4 runs (69 atoms): 1,718 to 2,391 s each on 16 vCPUs (AMD EPYC, Intel Xeon)."]}